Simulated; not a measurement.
{"formula": "NaSbP2S6", "space_group": "P2_1", "property": "Seebeck coefficient against doping and temperature", "of": {"carriers": "holes"}, "method": {"name": "Boltzmann equation at a constant relaxation time, on r²SCAN's bands with spin–orbit coupling", "program": "The DFT code and BoltzTraP2 26.3.1", "known_error": "In our only tests with gaps over 1 eV in r²SCAN, on three oxides and TiCoSb, whose gaps reach 2.2 eV, it fell short of all 14 measured coefficients, typically by a third. Our checks add no k-points between the lines that a note describes, so a value can occasionally be off by several times what they show, above all where many bands cross near an edge, as in a supercell."}, "notes": ["Each mass is that of one parabolic band with as many holes and the same conductivity or Seebeck coefficient.", "The values without an axis are for grains of all orientations side by side. In so low a symmetry the axes are the conductivity's principal ones, which are found anew at each doping and temperature.", "While one sign of carrier conducts, the coefficient depends on how the relaxation time changes with energy, and not on its length. The second set of values has scattering in proportion to the density of states, which in doped crystals missed measurements by more, nearly always falling short, and sometimes had the wrong sign.", "Doping only moves the Fermi level in the static crystal's bands, which is crude at 10²¹ per cm³. Phonon drag and polarons are left out, and whether the crystal can be so doped or so heated isn't calculated.", "The remaining notes are on the crystal's structure and ground state.", "The gap in r²SCAN is typically 20 to 30% too narrow, by our tests.", "With spin–orbit coupling a gap in r²SCAN is usually too narrow, so it needn't be nearer the real one than the gap without."], "caution": "Some of these results are doubtful; see the notes after them.", "values": {"net_doping_per_cm3": [1e+18, 1e+19, 1e+20, 1e+21], "seebeck_coefficient_microvolt_per_K": {"300 K": [597, 400, 210, 78], "600 K": [708, 510, 314, 140], "900 K": [770, 572, 375, 188]}, "seebeck_coefficient_with_scattering_by_density_of_states_microvolt_per_K": {"300 K": [540, 342, 150, -14], "600 K": [632, 434, 237, 55], "900 K": [694, 496, 298, 110]}, "seebeck_coefficient_by_axis_microvolt_per_K": {"best conducting": {"300 K": [575, 378, 188, 81], "600 K": [688, 490, 297, 128], "900 K": [750, 551, 354, 167]}, "second": {"300 K": [628, 430, 237, 54], "600 K": [716, 517, 320, 136], "900 K": [777, 579, 381, 196]}, "third": {"300 K": [613, 415, 227, 98], "600 K": [731, 533, 338, 163], "900 K": [793, 595, 397, 209]}}, "conductivity_over_relaxation_time_1e18_per_ohm_m_s": {"300 K": [0.013, 0.13, 1.2, 7.6], "600 K": [0.0075, 0.074, 0.72, 5.3], "900 K": [0.0049, 0.049, 0.48, 4.0]}, "conductivity_over_relaxation_time_by_axis_1e18_per_ohm_m_s": {"best conducting": {"300 K": [0.02, 0.2, 1.8, 10], "600 K": [0.0098, 0.098, 0.93, 6.7], "900 K": [0.0059, 0.059, 0.57, 4.7]}, "second": {"300 K": [0.01, 0.1, 1.0, 6.4], "600 K": [0.007, 0.07, 0.67, 4.8], "900 K": [0.0047, 0.047, 0.46, 3.8]}, "third": {"300 K": [0.0082, 0.082, 0.8, 6.1], "600 K": [0.0056, 0.056, 0.55, 4.5], "900 K": [0.0041, 0.041, 0.4, 3.6]}}, "fermi_level_below_the_valence_band_top_eV": {"300 K": [-0.12, -0.06, 0.01, 0.11], "600 K": [-0.31, -0.19, -0.07, 0.07], "900 K": [-0.53, -0.35, -0.17, 0.02]}, "conductivity_mass_in_electron_masses": {"300 K": [2.2, 2.2, 2.3, 3.7], "600 K": [3.8, 3.8, 3.9, 5.3], "900 K": [5.8, 5.8, 5.9, 7.0]}, "seebeck_mass_in_electron_masses": {"300 K": [2.2, 2.2, 2.3, 2.7], "600 K": [2.6, 2.6, 2.7, 2.8], "900 K": [2.8, 2.8, 2.9, 2.9]}, "highest_power_factor_over_relaxation_time_1e10_W_per_m_K2_s": {"300 K": 5.9, "600 K": 11, "900 K": 14}, "doping_at_that_power_factor_per_cm3": {"300 K": 2e+20, "600 K": 6e+20, "900 K": 1e+21}, "seebeck_coefficient_at_that_power_factor_microvolt_per_K": {"300 K": 148, "600 K": 174, "900 K": 188}, "gap_of_these_bands_eV": 2.34}, "structure": {"cell": {"a": 6.549, "b": 7.71, "c": 9.41, "beta": 92.62}, "sites": [["Na", "2a", 0.1883, 0, 0.0081], ["Sb", "2a", 0.3212, 0.7017, 0.4801], ["P", "2a", 0.1911, 0.2905, 0.3151], ["P", "2a", 0.3149, 0.5007, 0.1788], ["S", "2a", 0.0685, 0.7016, 0.7748], ["S", "2a", 0.1027, 0.6887, 0.1935], ["S", "2a", 0.159, 0.4057, 0.5131], ["S", "2a", 0.3765, 0.3974, -0.0047], ["S", "2a", 0.4083, 0.0976, 0.3245], ["S", "2a", 0.4341, 0.0771, 0.6943]], "relaxed_in": "r²SCAN", "starting_structure": "a calculated one from the Materials Project"}, "ground_state": {"method": "r²SCAN", "program": "dft", "energy_above_hull_meV_per_atom": 5, "magnetic_order": "none"}, "notes_on_the_results": {"notes": ["The bands have a gap of 2.34 eV, against a gap of 2.46 eV without spin–orbit coupling.", "Within 0.3 eV of their top, the valence bands have maxima at the zone-boundary point k = (0.5, 0, 0) (one valley), at a point near k = (0, 0.37, 0) (one valley, 0.12 eV lower), at the zone-boundary point k = (0, 0.5, 0) (one valley, 0.14 eV lower), at the zone-boundary point k = (0.5, 0.5, −0.5) (one valley, 0.15 eV lower) and further off at other points. Here k is in the reciprocal axes of the conventional cell. Valleys with a barrier of under 15 meV between them count as one. Where two bands cross, the interpolation can make the crossing look like a valley.", "The sums count the calculated bands' states within 1.2 eV of the band edges, with BoltzTraP2's limit on the Fermi function's argument (fd._FD_XMAX) set to 60. For the second set, our script finds the mean squared velocity at each energy in bins of 0.005 meV, on up to eight randomly shifted k-meshes.", "BoltzTraP2 interpolated the bands from 739 k-points that symmetry leaves distinct, and misses further points near the edges by about 1 meV. The crystal's lattice planes lie up to 9.4 Å apart, so each k-point near a band edge was put on a line of 16 across the zone, at right angles to those planes. As a check, the sums were repeated with lines of half as many, and with a Fourier series that is smoother from one line to the next, each time with other random shifts. That changes the given tables of Seebeck coefficients and conductivities by 3% or less, with a coefficient's size taken as at least 86 μV/K and at most 500.", "The highest power factor is sought among the dopings of 10¹⁷ to 10²¹ per cm³ that give the coefficient the carriers' own sign, and leave the Fermi level within 0.5 eV of the gap. At 900 K it is still rising at one of those limits.", "The remaining notes are on the crystal's structure and ground state.", "The crystal lies 5 meV per atom above another structure of this formula, one from the Materials Project in space group P2_1/c."]}, "run_times": {"this_property": ["r²SCAN+SOC single point with band energies, 3 runs (20 atoms, 24 k-points): from 23 s (bands at 5 k-points) to 3.9 min (bands at 159 k-points) on 16 vCPUs (Intel Xeon), summing to 5.3 min.", "r²SCAN+SOC single point with band energies, 3 runs (20 atoms, 24 k-points): from 5.2 min (bands at 197 k-points) to 12 min (bands at 196 k-points) on 16 vCPUs (Intel Xeon), summing to 24 min.", "BoltzTraP2, band interpolation and Boltzmann transport, 3 runs (20 atoms, 36 bands): from 29 s (375 irreducible k-points) to 43 s (739 irreducible k-points) on 4 vCPUs (AMD EPYC), summing to 1.7 min.", "BoltzTraP2, band interpolation and search for valleys (20 atoms, 36 bands, 156 irreducible k-points): 2 s on 4 vCPUs (AMD EPYC).", "Together these used 7.9 vCPU-hours."]}}